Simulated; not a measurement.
{"formula": "Pt6GaSn", "space_group": "I-42m", "property": "plasma frequency and Fermi velocity", "method": {"name": "r²SCAN", "program": "The DFT code and BoltzTraP2 26.3.1", "known_error": "In our tests on 28 metals, its plasma frequencies missed the measured ones by 13% in the median and were mostly too high, most of all in the magnets Fe and FeSn, at 1.7 and 2.6 times the measured."}, "notes": ["BoltzTraP2 interpolated the bands from 163 irreducible k-points. The sums over the Fermi surface are at 300 K, without spin–orbit coupling. The plasma frequency is Drude's, unscreened. All electrons are taken to have one mean free path λ, which isn't calculated. Correlations that make electrons heavier are left out."], "caution": "The crystal's structure or ground state is in some doubt; see the notes after the results.", "values": {"plasma_frequency_eV": 2.89, "rms_fermi_velocity_1e5_m_per_s": 3.14, "resistivity_times_mean_free_path_1e-16_ohm_m2": 19.3, "lowest_plasma_frequency_eV": 2.88, "highest_plasma_frequency_eV": 2.89, "resistivity_times_mean_free_path_along_best_axis_1e-16_ohm_m2": 19.1, "resistivity_times_mean_free_path_along_worst_axis_1e-16_ohm_m2": 19.8}, "structure": {"cell": {"a": 5.611, "c": 7.947}, "sites": [["Pt", "4c", 0, 0.5, 0], ["Pt", "8i", 0.2357, 0.2357, 0.2473], ["Ga", "2a", 0, 0, 0], ["Sn", "2b", 0, 0, 0.5]], "relaxed_in": "r²SCAN", "starting_structure": "a guess, made by putting other elements into another crystal's structure, and relaxing or resizing it with learned potentials"}, "ground_state": {"method": "r²SCAN", "program": "dft", "energy_above_hull_meV_per_atom": 14, "magnetic_order": "none"}, "notes_on_the_results": {"notes": ["The plasma frequency is 2.89 eV in the ab plane and 2.88 along c, with a root mean square of 2.89. On their own k-mesh, these sums have 0.51 states per eV and atom at the Fermi level.", "The resistivity times λ is 19.1 × 10⁻¹⁶ Ω m² in the ab plane and 19.8 along c, with a harmonic mean of 19.3.", "The remaining notes are on the crystal's structure and ground state.", "Another structure of this formula, one from Alexandria in space group P4/mmm, lies 11 meV per atom below the crystal."]}, "run_times": {"this_property": ["r²SCAN single point with band energies, 2 runs (8 atoms, 7×7×7 k-mesh): 32 s (bands at 66 k-points) and 57 s (bands at 163 k-points) on 4 vCPUs (Intel Xeon).", "r²SCAN single point with band energies (8 atoms, 7×7×7 k-mesh, bands at 320 k-points): 21 s on 16 vCPUs (AMD EPYC).", "BoltzTraP2, band interpolation and Boltzmann transport, 2 runs (8 atoms, 7 bands): 4 s (66 irreducible k-points) and 5 s (163 irreducible k-points) on 4 vCPUs (AMD EPYC).", "Together these used 12 vCPU-minutes."]}}